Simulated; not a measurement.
{"formula": "BaCa4Mg", "space_group": "Pmma", "property": "relaxed structure and formation energy", "method": {"name": "r²SCAN", "program": "dft", "known_error": "On alloys and other crystals with few anions or none in our tests, it missed measured formation enthalpies by 0.05 eV per atom and volumes by 1.5% on average. Its competing phases and elements may have used any of our builds. Put on one zero, their energies agreed within 0.13 meV per atom in nine of ten, but about one magnetic run in fifty ended in another state."}, "notes": ["The hull is built from a list of measured and predicted phases of these elements, in the same method. Most of those were relaxed by a learned potential and then loosely by DFT, which in a few left the potential's cell as it was.", "The states at the Fermi level are averaged over about 0.1 eV.", "A label such as Ca1 counts that element's sites, in the structure's order.", "The formation energy is relative to bcc Ba, fcc Ca and hcp Mg."], "caution": "Some of these results are doubtful; see the notes after them.", "structure": {"cell": {"a": 12.015, "b": 4.327, "c": 10.178}, "sites": [["Ba", "2e", 0.25, 0, 0.4198], ["Ca", "2a", 0, 0, 0], ["Ca", "2f", 0.25, 0.5, 0.068], ["Ca", "4j", 0.047, 0.5, 0.693], ["Mg", "2e", 0.25, 0, 0.8051]], "relaxed_in": "r²SCAN", "before_relaxation": {"source": "a calculated one from the Alexandria database", "space_group": "Pmma", "cell": {"a": 10.959, "b": 5.171, "c": 9.356}, "sites": [["Ba", "2e", 0.25, 0, 0.3937], ["Ca", "2a", 0, 0, 0], ["Ca", "2f", 0.25, 0.5, 0.0441], ["Ca", "4j", 0.0604, 0.5, 0.6972], ["Mg", "2e", 0.25, 0, 0.793]]}}, "values": {"formation_energy_eV_per_atom": 0.01, "energy_above_hull_meV_per_atom": 42, "cohesive_energy_eV_per_atom": 2.0, "band_gap_eV": 0.0, "states_at_fermi_level_per_eV_per_atom": 0.86, "unenhanced_sommerfeld_coefficient_mJ_per_K2_per_mol_of_atoms": 2.03, "density_g_per_cm3": 2.02, "volume_Å3_per_atom": 44.1, "magnetic_order": "ferrimagnetic", "kind_of_order_is_decided_in_this_method": true, "net_moment_μB_per_formula_unit": 0.12, "dimensions_of_bonding": 3, "is_polar": false, "nearest_neighbours_Å": {"Ca–Mg": 3.44, "Ba–Mg": 3.92}, "neighbours": {"Ba": "1 Mg at 3.92 Å, 10 Ca (2 at 4.18, 4 at 4.29 and 4 at 4.33 Å) and 2 Ba at 4.33 Å", "Ca1": "2 Mg at 3.60 Å and 10 Ca (4 at 3.77, 4 at 3.84 and 2 at 4.33 Å) [distorted cuboctahedron]", "Ca2": "2 Mg at 3.44 Å, 8 Ca (4 at 3.77, 2 at 4.32 and 2 at 4.33 Å) and 2 Ba at 4.18 Å", "Ca3": "2 Mg at 3.45 Å (78° apart), 6 Ca at 3.84 to 4.33 Å and 4 Ba (2 at 4.29 and 2 at 4.33 Å)", "Mg": "8 Ca (2 at 3.44, 4 at 3.45 and 2 at 3.60 Å) and 1 Ba at 3.92 Å"}, "lowest_mixture_of_other_formulas": [{"formula": "Ca", "share_of_atoms": 0.583}, {"formula": "CaMg2", "space_group": "P6_3/mmc", "share_of_atoms": 0.25, "formation_energy_eV_per_atom": -0.131, "structure_is_from": "the Materials Project"}, {"formula": "Ba", "share_of_atoms": 0.167}], "energy_above_that_mixture_meV_per_atom": 42}, "notes_on_the_results": {"notes": ["DFT reaches this structure both by itself and after a learned potential has taken the relaxation's first steps. No distortion of lower symmetry was looked for, except any that an order of spins or orbitals brings, so the crystal may be unstable against one.", "The crystal's relaxation moved far from the starting structure.", "Another structure of this formula, one from Alexandria in space group P4/mmm, lies 12 meV per atom below the crystal. That structure has a formation energy of −0.002 eV per atom and 42.8 Å³ per atom, and is listed with 6 atoms in its primitive cell. On its own mesh of k-points, that structure's gap is zero in r²SCAN.", "DFT often gives a metal weak moments that the real one lacks, so this one's may not be real."]}, "run_times": {"relaxation_and_ground_state": ["The learned potential PET-MAD, first guess at the structure, which DFT may not use (12 atoms): 21 s on 4 vCPUs (AMD EPYC).", "r²SCAN single point, 3 runs (12 atoms): from 14 s (72 k-points, light settings) to 70 s (20 k-points, spin-polarised) on 4 vCPUs (Intel Xeon), summing to 2.5 min.", "r²SCAN single point, 2 runs (12 atoms, 72 k-points, spin-polarised, light settings): 10 to 17 s each on 16 vCPUs (AMD EPYC).", "r²SCAN relaxation, 8 runs (12 atoms): from 18 s (36 k-points, spin-polarised, 3 steps) to 2.5 min (72 k-points, spin-polarised, 11 steps) on 16 vCPUs, summing to 11 min.", "r²SCAN single point with band energies (12 atoms, 192 k-points, bands at 102 k-points, spin-polarised): 2.2 min on 16 vCPUs (Intel Xeon).", "Together these used 3.9 vCPU-hours."]}}